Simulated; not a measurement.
{"step": "CN* → C* + N*", "face": "IrSi(011)", "about": "Part of a network of reactions for the thermal atomic layer deposition of IrSi on itself. The slab was cut from the crystal at rev-vdW-DF2's lattice (a = 5.556, b = 3.295, c = 6.265 Å), and is 7.4 Å thick, with its lowest 50% of atoms held and Si outermost. In rev-vdW-DF2 it had the lowest surface energy, by only 1 to 3%, of 38 endings of 9 low-index faces that aren't polar, each in its smallest cell, at chemical potentials midway between those of the film's equilibria with its two neighbouring solids. In rev-vdW-DF2's tests of this slab with Cl, CO and an adatom, a finer k-mesh than the energies' moved an energy of adsorption by up to 0.03 eV (1.6%), and more held layers by 0.07 eV (4.1%), where the percentages are of those energies' mean size.", "method": "Plane-wave PAW DFT in our DFT code. rev-vdW-DF2 made the structures and vibrations, from starts that learned potentials proposed, and r²SCAN+rVV10, optB88-vdW and RPBE are single points on those structures. optB88-vdW is close kin to rev-vdW-DF2, so their agreement shows little, and RPBE has no dispersion, so it binds large fragments too weakly. A star marks what is adsorbed. Each fragment is alone in its cell on a clean face, where a film that grows is crowded and rough. Energies are electronic, with no zero-point energy unless they say so. The slab is Ir48Si48, with its lowest 48 atoms held, in a cell of 1.57 nm² by 22.5 Å, with a dipole correction. Its k-mesh is 2×2 shifted for structures and 2×2 shifted for energies, which are extrapolated from a Gaussian smearing of 0.2 eV. Each energy had a search for lower electronic states. rev-vdW-DF2's also tested for a magnet, and the other methods have spin only where it found one. Wavenumbers are with the slab held still, so by the reduced mass the stretch of a bond to one of its atoms is too low, by up to about half where that atom is much the lighter. Reactants and products are each at their lowest found, and apart, from runs that aren't among those timed here. Atoms count as bonded within 1.22 times the sum of their covalent radii plus 0.1 Å, and hollows of different stacking aren't told apart.", "search": "The learned potential PET-MAD began 18 scans and 40 guesses with the bonds half made, and refined the lowest, which it also tried at 24 other places. Another learned potential climbed from 32 copies of the lowest tops. DFT tried 2 of the lowest paths, and a lower one may exist. Moves between sites and conformers are taken to be faster than the step. One calculator jumped between all these structures, which is the likely cause of any warning on its trajectory's energy.", "known_errors": ["Against 15 barriers of small molecules on Ru, Rh, Ir and NiAl, derived from measurements (three are those of functionals that match molecular beams, one of them RPBE), the mean absolute error was 0.41 eV (46% of the mean size) in rev-vdW-DF2, 0.50 (55%) in r²SCAN+rVV10, 0.35 (39%) in optB88-vdW and 0.16 (18%) in RPBE. On average rev-vdW-DF2 put the 7 from the gas 0.56 eV (77%) too low, the 5 splittings on the surface 0.29 eV (31%) too low and the 3 recombinations 0.28 eV (22%) too high. In rev-vdW-DF2, 29 differences between them of over 0.2 eV (0.87 on average) were 58% off, and 86% had the right sign. So rev-vdW-DF2 missed our pass mark (0.2 eV and 25%, with differences under 50% off and 85% right in sign). RPBE met it. Trends between faces are barely tested. No measured case had a halogen, a precursor or a large ligand, or was on Mo or a silicide.", "A random 162 steps were searched again on PET-MAD alone, about three times as hard and from another seed. In rev-vdW-DF2 its top was over 0.1 eV lower (about 14% of a typical barrier) in 24, and that much higher in 11. Only 10 of the lower ones were converged saddles that lead to the products, and those were at most 0.5 eV lower.", "As a test of the program alone, VASP made r²SCAN+rVV10 single points on the same structures for 1099 steps of smaller fragments without spin. Its barriers differed from our DFT code's by a mean 0.004 eV (0.6% of their mean size), and by at most 0.03."], "outcome": "The top is a saddle that was converged on DFT's forces, with a negative curvature along its mode. DFT relaxations from its two sides gave the structures before and after it. Those could stop at 0.05 eV/Å, so either may be a shelf and no true minimum.", "top_above_the_reactants_eV": {"rev-vdW-DF2": 3.03, "r²SCAN+rVV10": 3.23, "optB88-vdW": 3.04, "RPBE": 3.07, "range": "0.20 eV, 6% of their mean size (0.20 eV without RPBE)"}, "reaction_energy_eV": {"rev-vdW-DF2": 2.08, "r²SCAN+rVV10": 2.01, "optB88-vdW": 2.19, "RPBE": 2.2, "range": "0.19 eV, 9% of their mean size (0.18 eV without RPBE)", "signs": "agree"}, "rates": {"about": "By transition-state theory, at kT/h over the highest in free energy of the top and the two sides, with no tunnelling, diffusion or count of equivalent paths. Where two fragments meet, a constant is per site, and is to be multiplied by both coverages. The adsorbate's atoms vibrate harmonically on a rigid slab, with imaginary modes and those under 50 cm⁻¹ raised to that, which understates the entropy of what is loosely bound.", "°C": [200, 300, 400], "forward": {"rev-vdW-DF2_zero_point_change_to_the_top_eV": -0.07, "rev-vdW-DF2_prefactor_over_the_top_at_300_°C_per_s": "4.4e+12", "log10_rate_constant_per_s": {"rev-vdW-DF2": [-18.9, -13.4, -9.5], "r²SCAN+rVV10": [-21.1, -15.2, -11.1], "optB88-vdW": [-19.1, -13.5, -9.6], "RPBE": [-19.4, -13.7, -9.8], "range": [2.2, 1.8, 1.6], "range_without_RPBE": [2.2, 1.8, 1.6]}}, "backward": {"rev-vdW-DF2_zero_point_change_to_the_top_eV": -0.03, "rev-vdW-DF2_prefactor_over_the_top_at_300_°C_per_s": "1.0e+13", "log10_rate_constant_per_s": {"rev-vdW-DF2": [3.2, 5.0, 6.2], "r²SCAN+rVV10": [0.3, 2.6, 4.2], "optB88-vdW": [4.3, 5.8, 6.9], "RPBE": [4.1, 5.7, 6.8], "range": [4.0, 3.2, 2.7], "range_without_RPBE": [4.0, 3.2, 2.7]}}}, "in_rev-vdW-DF2": {"apart": {"CN*": "C to 1 Ir; N to 1 Si", "C*": "C to 2 Ir and 2 Si", "N*": "N to 2 Ir and 1 Si"}, "along_the_path": {"before": {"eV_against_the_top_on_the_structures_mesh": -3.03, "parting_C1–N2_Å": 1.21, "bonded": "C to 1 Ir; N to 1 Si"}, "top": {"eV_against_the_top_on_the_structures_mesh": 0.0, "parting_C1–N2_Å": 2.56, "bonded": "C to 2 Ir; N to 1 Ir and 1 Si"}, "after": {"eV_against_the_top_on_the_structures_mesh": -0.03, "parting_C1–N2_Å": 3.0, "bonded": "C to 2 Ir; N to 1 Ir and 1 Si"}}, "at_the_top": {"bonds_to_the_slab_Å": {"C1–Ir(s)": [1.89, 1.94], "N2–Si(s)": [1.73], "N2–Ir(s)": [1.96]}, "bader_charge_e": -1.52, "bader_charges_e": {"C1": -0.29, "N2": -1.24}, "work_function_eV": {"clean": 4.95, "with_it": 5.15}, "d_band_centre_of_the_bonded_atoms_when_clean_eV": -2.12, "largest_move_of_a_slab_atom_Å": 0.33, "wavenumbers_cm-1": "150i 204 462 515 647 650", "structure_Å": "C1 0.00 0.00 0.86; N2 -2.15 -1.37 1.01; Ir(s) -0.59 1.17 -0.51; Ir(s) 1.38 -0.70 -0.31; Ir(s) -2.78 -2.35 -0.57; Si(s) -2.72 0.09 0.29"}}, "run_times": ["a search for a fragment's poses with the learned potential PET-MAD (98 atoms): 148 s on 16 vCPUs (AMD EPYC).", "a search for a step's saddles with the learned potential PET-MAD (98 atoms): 775 s on 16 vCPUs (AMD EPYC).", "rev-vdW-DF2 search for a saddle and its ends in our DFT code, with the learned potential PET-MAD choosing the steps (98 atoms): 646 s on 16 vCPUs (AMD EPYC).", "rev-vdW-DF2 relaxation of a slab in our DFT code (96 atoms): 55 s on 16 vCPUs (AMD EPYC).", "rev-vdW-DF2 single point on a slab in our DFT code, with a search for lower electronic states, 3 runs (96 to 98 atoms): 24 to 311 s each on 16 vCPUs (AMD EPYC).", "r²SCAN+rVV10 single point on a slab in our DFT code, with a search for lower electronic states, 2 runs (96 to 98 atoms): 106 to 126 s each on 16 vCPUs (AMD EPYC).", "optB88-vdW single point on a slab in our DFT code, with a search for lower electronic states, 2 runs (96 to 98 atoms): 24 to 37 s each on 16 vCPUs (AMD EPYC).", "RPBE single point on a slab in our DFT code, with a search for lower electronic states, 2 runs (96 to 98 atoms): 22 to 24 s each on 16 vCPUs (AMD EPYC).", "searches for saddles and their ends with a learned potential, and not DFT (98 atoms): 5 s on one shared H100.", "rev-vdW-DF2 force constants of an adsorbate by finite differences in our DFT code (98 atoms): 497 s on 16 vCPUs (Intel Xeon)."]}